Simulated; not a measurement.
{"formula": "C28H22N8O6", "space_group": "P-1", "property": "refractive index and optical absorption", "method": {"name": "r²SCAN+rVV10 by independent particles, moved to HSE06's gap, without excitons, local fields, phonons or spin–orbit coupling", "program": "dft", "known_error": "In our tests on three crystals of molecules or rare-gas atoms the refractive index was 6 to 9% too high, partly because their relaxed cells are denser than the measured ones."}, "notes": ["Local fields, which are strong in a molecule or a molecular ion, would lower the index most along its bonds, and can halve the birefringence, though they hardly changed a carbonate's.", "The onsets rest on HSE06's gap, which is too narrow in such crystals, and leave out excitons, which lower a real edge and so take back much of that error, or reverse it. In our two tests, that gap lay 0.3 and 0.4 eV above the measured edge of absorption.", "Coordinates of k are in the reciprocal axes of the conventional cell.", "The remaining notes are on the crystal's structure and ground state.", "In a crystal of molecules, the gap in r²SCAN+rVV10 was typically 35 to 45% narrower than by G₀W₀ in our tests."], "values": {"refractive_index_at_long_wavelengths": 1.81, "electronic_permittivity": 3.29, "refractive_index_at_589_nm": 1.87, "refractive_index_at_589_nm_by_polarisation": {"at 27° from c": 1.52, "nearly perpendicular to the bc plane": 1.94, "at 21° from b": 2.12}, "birefringence_at_long_wavelengths": 0.515, "birefringence_at_589_nm": 0.602, "abbe_number": 17, "onset_of_direct_absorption_at_1_per_μm_eV": 4.01, "onset_above_band_gap_eV": 0.02, "onset_of_direct_absorption_at_10_per_μm_eV": 4.24, "direct_absorption_at_589_nm_per_μm": 0, "efficiency_of_an_ideal_solar_cell_0.5_μm_thick_by_direct_absorption_percent": 0.0}, "structure": {"cell": {"a": 6.309, "b": 9.444, "c": 10.493, "alpha": 96.9, "beta": 102.48, "gamma": 95.67}, "sites": [["C", "2i", 0.0513, 0.3947, 0.3738], ["C", "2i", 0.0796, 0.1792, 0.4717], ["C", "2i", 0.0983, 0.1239, 0.8109], ["C", "2i", 0.1209, 0.8542, 0.2224], ["C", "2i", 0.1474, 0.9966, 0.857], ["C", "2i", 0.1551, 0.5195, 0.333], ["C", "2i", 0.181, 0.3014, 0.4377], ["C", "2i", 0.1756, 0.6355, 0.6485], ["C", "2i", 0.1863, 0.7224, 0.2667], ["C", "2i", 0.2161, 0.0852, 0.1646], ["C", "2i", 0.2601, 0.7606, 0.6102], ["C", "2i", 0.2814, 0.9615, 0.2103], ["C", "2i", 0.313, 0.6478, 0.9662], ["C", "2i", 0.3779, 0.4999, 0.9769], ["H", "2i", 0.0629, 0.7493, 0.9193], ["H", "2i", 0.1752, 0.1027, 0.5196], ["H", "2i", 0.2293, 0.2035, 0.8038], ["H", "2i", 0.285, 0.5643, 0.6929], ["H", "2i", 0.3153, 0.9753, 0.8881], ["H", "2i", 0.3182, 0.4365, 0.8789], ["H", "2i", 0.3344, 0.17, 0.1505], ["H", "2i", 0.3572, 0.3265, 0.4626], ["H", "2i", 0.2865, 0.4485, 0.04], ["H", "2i", 0.4359, 0.7886, 0.6276], ["H", "2i", 0.4526, 0.9472, 0.2365], ["O", "2i", 0.0359, 0.6246, 0.2935], ["O", "2i", 0.0985, 0.6488, 0.9417], ["O", "2i", 0.4429, 0.7555, 0.9754], ["N", "2i", 0.0054, 0.1058, 0.1311], ["N", "2i", 0.1381, 0.8532, 0.5525], ["N", "2i", 0.3595, 0.5486, 0.3289], ["N", "2i", 0.38, 0.6806, 0.2861]], "relaxed_in": "r²SCAN+rVV10", "starting_structure": "a measured one from the Crystallography Open Database"}, "ground_state": {"method": "r²SCAN+rVV10", "program": "dft", "energy_above_hull_meV_per_atom": 260, "magnetic_order": "none"}, "notes_on_the_results": {"notes": ["Every transition is moved up by 0.94 eV, which makes the least direct gap 4.01 eV, as in HSE06. The band gap in HSE06 is 3.98 eV, and without phonons nothing is absorbed between the two.", "The transition across r²SCAN+rVV10's least direct gap, at a point near k = (0.14, 0.24, −0.13), is weak: its Kane energy 2|p|²/m is 0.07 eV, as a mean over polarisations. That is summed over the 2 transitions within about 0.03 eV of the lowest. The first transition at that point whose mean Kane energy is 1 eV or more lies 0.32 eV higher.", "The polarisations' onsets lie close together: their spread, from where one reaches 1 per μm to where all do, is 0.02 eV.", "Up to 11 eV, the mean ε₂, smoothed by 0.1 eV, has 6 peaks, of which the lowest in energy and the most prominent are 7.0 at 4.4 eV, 2.0 at 4.9 eV, 2.4 at 6.0 eV and 2.0 at 8.0 eV.", "The remaining notes are on the crystal's structure and ground state.", "Its volume ends 8% smaller than in the measured structure from which it began. The calculation leaves out thermal and zero-point expansion."]}, "run_times": {"this_property": ["HSE06 single point with band energies (64 atoms, 12 k-points, bands at 8 k-points): 32 s on 32 vCPUs (Intel Xeon).", "r²SCAN+rVV10 single point with independent-particle optics (64 atoms, 36 k-points, 18-point k-mesh for the optics, 254 bands, k·p interpolation between the k-points): 47 s on 16 vCPUs (Intel Xeon).", "r²SCAN+rVV10 single point with independent-particle optics (64 atoms, 36 k-points, 1 k-point for the optics, 88 empty bands): 56 s on 16 vCPUs (Intel Xeon).", "Together these used 45 vCPU-minutes."]}}